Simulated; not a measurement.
{"step": "Co(iPr-dad)2* → Co(iPr-dad)* + iPr-dad*", "covered_by": "CH3*, 4 in the cell, or 2.6 a nm²", "abbreviations": {"iPr-dad": "1,4-diisopropyl-1,4-diazabutadiene, C8H16N2"}, "face": "CoSi(100)", "about": "Part of a network of reactions for the thermal atomic layer deposition of CoSi on itself. The slab was cut from the crystal at rev-vdW-DF2's lattice (a = 4.419 Å), and is 7.5 Å thick, with its lowest 50% of atoms held and Co and Si outermost. In rev-vdW-DF2 it had the lowest surface energy, by only 1 to 3%, of 29 endings of 6 low-index faces that aren't polar, each in its smallest cell, at chemical potentials midway between those of the film's equilibria with its two neighbouring solids. In rev-vdW-DF2's tests of this slab with Cl, CO and an adatom, a finer k-mesh than the energies' moved an energy of adsorption by up to 0.008 eV (0.5%), a wider cell (where the site was the same) by 0.005 eV (0.3%), and more held layers by 0.01 eV (0.7%), where the percentages are of those energies' mean size. The clean slab has no moment in rev-vdW-DF2, but r²SCAN+rVV10 has a magnetic state that is 20 meV an atom lower, which isn't used.", "method": "Plane-wave PAW DFT in our DFT code. rev-vdW-DF2 made the structures and vibrations, from starts that learned potentials proposed, and r²SCAN+rVV10, optB88-vdW and RPBE are single points on those structures. optB88-vdW is close kin to rev-vdW-DF2, so their agreement shows little. RPBE has no dispersion, so it binds large fragments too weakly, to the slab and to each other. A star marks what is adsorbed. Energies are electronic, with no zero-point energy unless they say so. PET-MAD ran with D3 dispersion. The slab is Co64Si64, with its lowest 64 atoms held, in a cell of 1.56 nm² by 27.5 Å, with a dipole correction. Its k-mesh is 2×2 shifted for structures and 2×2 shifted for energies, which are extrapolated from a Gaussian smearing of 0.2 eV. Each energy had a search for lower electronic states. rev-vdW-DF2's also tested for a magnet, and the other methods have spin only where it found one. In a bond or a structure the slab's atoms are marked (s) and the layer's (l), and z is from the slab's highest atom under the layer alone. Atoms count as bonded within 1.22 times the sum of their covalent radii plus 0.1 Å, and hollows of different stacking aren't told apart. Wavenumbers are with the slab held still, so by the reduced mass the stretch of a bond to one of its atoms is too low, by up to about half where that atom is much the lighter. The layer is held still too, so the stretch of a heavy atom's bond to one of its light atoms can be several times too low. The layer's copies are spectators, and whatever the equation names is added to them. Every structure has that same count, which stay whole on the slab but are arranged anew, and its energy is taken against the layer alone, as its own search arranged it, which needn't be the lowest way. What is added can squeeze the spectators into the rest of a small cell, which can cost more than on a wide face at this coverage. Only a metal atom that is added, bare or in a complex, may bond to spectators, and not if one of its ligands is their like. Any other bond to one counts as another species, and so as another step. Whether such a layer would form, or last at a process's temperature, isn't tested here. Each reactant and product is at its lowest found, in a cell of its own with the whole layer. But Co(iPr-dad)2* was sought by landing the free molecule, so a lower form may lie behind a barrier. A path may pass through such a form, and the values still count from the given one.", "the_layer_alone_in_rev-vdW-DF2": {"copies_by_their_bonds": {"C to 1 Co and 1 Si; H to 1 Co": 4}}, "search": "The learned potential PET-MAD began 32 scans, tried tops in 112 further arrangements of the spectators, and refined the lowest. DFT tried 4 of its lowest paths, and a lower one may exist. Moves between sites, of the spectators too, are taken to be faster than the step.", "known_errors": ["Against 15 barriers of small molecules on Ru, Rh, Ir and NiAl, derived from measurements (three are those of functionals that match molecular beams, one of them RPBE), the mean absolute error was 0.41 eV (46% of the mean size) in rev-vdW-DF2, 0.50 (55%) in r²SCAN+rVV10, 0.35 (39%) in optB88-vdW and 0.16 (18%) in RPBE. On average rev-vdW-DF2 put the 7 from the gas 0.56 eV (77%) too low, the 5 splittings on the surface 0.29 eV (31%) too low and the 3 recombinations 0.28 eV (22%) too high. In rev-vdW-DF2, 29 differences between them of over 0.2 eV (0.87 on average) were 58% off, and 86% had the right sign. So rev-vdW-DF2 missed our pass mark (0.2 eV and 25%, with differences under 50% off and 85% right in sign). RPBE met it. Trends between faces are barely tested. No measured case had a halogen, a precursor or a large ligand, or was on Mo or a silicide.", "In all 26 whole reactions that were checked against tabulated enthalpies (of metal halides, carbonyls and RuO₄), all four methods put the way from the gaseous precursor to the film too far uphill, by a mean 1.6 to 1.9 eV a molecule (47% to 57% of the mean size). Their spread doesn't show this error, and how it's shared among the steps is unknown.", "That check is of clean faces. Among spectators only two values were checked, water's binding among O on Ru and CO's barrier to burning among O on Rh (with 0.44 of a layer, against the measured 0.5), and the mean absolute error was 0.18 eV (20% of the mean size) in rev-vdW-DF2, 0.33 (37%) in r²SCAN+rVV10, 0.18 (21%) in optB88-vdW and 0.27 (30%) in RPBE. These are too few for a pass.", "A lower arrangement may exist. A fragment that is no step's reactant has seldom had such a start.", "Of 161 random states and tops on covered faces, a search twice as long from another seed found one lower by over 0.1 eV for 29 (18%), by 1.12 eV at most, and only a higher one for 25. It found one for 1 of the 2 that had none.", "In 14 random cases with no spin in the narrower cells, VASP's r²SCAN+rVV10 gave the saddles' heights over their two ends within 0.008 eV of this program's on average (1.0% of their mean size), and 0.04 eV at worst."], "outcome": "On the lowest proposed path DFT found no saddle, and its products relaxed straight back to the reactants. The path may rise further, so the barrier is a lower bound for it. The top is no stationary point: DFT relaxed it with its reacting coordinates held where PET-MAD's path was highest, and with springs on any other bond within the adsorbate that was about to part.", "top_above_the_reactants_eV": {"covered": {"rev-vdW-DF2": 1.73, "optB88-vdW": 1.61, "RPBE": 2.05}, "clean": {"optB88-vdW": -0.3, "RPBE": 0.07}}, "top_above_the_free_molecule_eV": {"covered": {"rev-vdW-DF2": -0.03, "optB88-vdW": -0.41, "RPBE": 3.03, "range": "3.44 eV, 297% of their mean size (0.38 eV without RPBE)", "signs": "differ, but only by RPBE's"}, "clean": {"rev-vdW-DF2": -2.51, "optB88-vdW": -2.59, "RPBE": 0.83}}, "rates": {"about": "By transition-state theory, at kT/h over the highest in free energy of the top and the two sides, with no tunnelling, diffusion or count of equivalent paths. Where two fragments meet, a constant is per site, and is to be multiplied by both coverages. The adsorbate's atoms vibrate harmonically on a rigid slab, with imaginary modes and those under 50 cm⁻¹ raised to that, which understates the entropy of what is loosely bound. They leave out the layer's own vibrations and the entropy of its arrangements. The products apart have no energy here, so no rise to them is counted.", "°C": [200, 300, 400], "forward": {"rev-vdW-DF2_zero_point_change_to_the_top_eV": 0.0, "rev-vdW-DF2_prefactor_over_the_top_at_300_°C_per_s": "4.5e+11", "log10_rate_constant_per_s": {"rev-vdW-DF2": [-6.8, -3.6, -1.3], "r²SCAN+rVV10": [-9.9, -6.1, -3.4], "optB88-vdW": [-5.5, -2.5, -0.4], "RPBE": [-10.2, -6.4, -3.7], "range": [4.7, 3.9, 3.3], "range_without_RPBE": [4.4, 3.6, 3.0]}}, "from_the_gas": {"about": "Of an ideal gas that is trapped at every collision, and then either leaves or takes this step, on 15 sites a nm². It assumes a free way to where the path begins, which may be a ready hole in the layer, so the real chance may be orders of magnitude lower.", "collisions_per_site_and_s_at_10_Pa": [4400.0, 4000.0, 3700.0], "log10_chance_per_collision_if_the_way_in_is_free": {"rev-vdW-DF2": [-9.7, -9.6, -9.6], "optB88-vdW": [-5.7, -6.3, -6.8], "RPBE": [-42.3, -36.6, -32.5], "range": [36.6, 30.3, 25.7], "range_without_RPBE": [4.0, 3.3, 2.8]}}}, "in_rev-vdW-DF2": {"apart": {"Co(iPr-dad)2*": "C to 1 Co"}, "along_the_path": {"before": {"eV_against_the_top_on_the_structures_mesh": -1.49, "parting_Co1–N17_Å": 1.98, "bonded": "Co to 1 Co and 1 Si; N to 1 Co and 1 Si; C to 1 Co (×2); N to 1 Co"}, "top": {"eV_against_the_top_on_the_structures_mesh": 0.0, "parting_Co1–N17_Å": 1.96, "bonded": "Co to 1 Si; C to 1 Co; N to 1 Co"}}, "at_the_top": {"bonds_to_the_slab_Å": {"Co1–Si(s)": [2.55], "C41–Co(s)": [2.1], "N43–Co(s)": [2.05]}, "own_bonds_Å": {"C2–C6": 1.53, "C6–C8": 1.53, "Co1–N12": 2.07, "C6–N12": 1.48, "N12–C13": 1.32, "C13–C15": 1.4, "Co1–N17": 1.96, "C15–N17": 1.33, "N17–C18": 1.47, "C18–C20": 1.53, "C18–C24": 1.53, "C28–C32": 1.54, "C32–C34": 1.53, "C32–N38": 1.48, "N38–C39": 1.29, "C39–C41": 1.47, "Co1–N43": 1.95, "C41–N43": 1.39, "N43–C44": 1.5, "C44–C46": 1.51, "C44–C50": 1.53}, "bader_charge_e": -0.13, "bader_charges_e": {"Co1": 0.81, "C2": 0.02, "C6": 0.34, "C8": 0.02, "N12": -1.07, "C13": 0.51, "C15": 0.48, "N17": -1.07, "C18": 0.33, "C20": 0.01, "C24": -0.04, "C28": 0.01, "C32": 0.34, "C34": -0.0, "N38": -1.1, "C39": 0.63, "C41": 0.25, "N43": -1.03, "C44": 0.32, "C46": 0.01, "C50": 0.02}, "work_function_eV": {"the_layer_alone": 4.27, "with_it": 3.5}, "moment_of_the_cell_μB": 1.08, "wavenumbers_cm-1": "35 47 53 64 75 83 87 93 99 113 123 127 135 141 148 157 162 174 177 191 199 212 220 223 231 239 252 262 263 273 291 310 316 319 330 358 383 386 392 404 417 424 437 449 460 463 502 532 549 561 591 665 712 768 789 809 824 845 860 864 869 891 898 900 901 914 919 923 931 932 933 941 1000 1000 1058 1063 1088 1093 1100 1102 1120 1126 1142 1146 1155 1167 1175 1208 1236 1254 1267 1270 1285 1286 1293 1295 1316 1321 1333 1340 1342 1346 1352 1356 1362 1364 1385 1390 1398 1399 1402 1421 1425 1432 1433 1434 1436 1437 1441 1441 1450 1452 1458 1478 1494 1516 1577 2563 2651 2864 2899 2916 2919 2930 2933 2935 2942 2947 2950 2950 2962 2971 2985 2986 2993 2998 3000 3002 3006 3018 3023 3027 3028 3029 3033 3041 3044 3054 3080", "to_the_nearest_spectators_Å": ["H27–H(l) 2.07", "H45–H(l) 2.17", "H36–H(l) 2.22"]}}, "notes": ["Where a top lies below the reactants or the products, the barrier is only the rise to the higher of those.", "In RPBE the reactant lies above the free molecule at this structure, so barriers and rates from that state mean little there."], "doubts": ["The barrier to getting through the layer from the gas has no estimate here, and may be what limits this step.", "Some of these results are doubtful; see the notes after them."], "notes_on_the_results": {"doubts": ["Co(iPr-dad)2* has a moment, but r²SCAN+rVV10 would make the whole slab a magnet. So that method ran without spin, and its energy includes rev-vdW-DF2's change with spin, of -0.01 eV.", "Co(iPr-dad)2* had the program's warning on its electronic state: changed order.", "Co(iPr-dad)2* on the clean face has a moment, but r²SCAN+rVV10 would make the whole slab a magnet. So that method ran without spin, and its energy includes rev-vdW-DF2's change with spin, of -0.00 eV.", "The top has a moment, but r²SCAN+rVV10 would make the whole slab a magnet. So that method ran without spin, and its energy includes rev-vdW-DF2's change with spin, of -0.31 eV.", "The clean face's top has a moment, but r²SCAN+rVV10 would make the whole slab a magnet. So that method ran without spin, and its energy includes rev-vdW-DF2's change with spin, of -0.00 eV."]}, "run_times": ["a search for a fragment's layers with the learned potential PET-MAD (224 atoms): 8,632 s on 16 vCPUs (AMD EPYC).", "anneals by molecular dynamics, and relaxations with a learned potential, and not DFT (144 atoms): 130 s on one shared H100.", "relaxations with a learned potential, and not DFT (144 atoms): 1 s on one shared H100.", "rev-vdW-DF2 relaxation of a slab in our DFT code, 4 runs (144 atoms): 135 to 319 s each on 16 vCPUs (Intel Xeon).", "rev-vdW-DF2 single point on a slab in our DFT code, with a search for lower electronic states, 5 runs (144 to 197 atoms): 264 to 4,348 s each on 16 vCPUs (Intel Xeon).", "a search for a fragment's poses with the learned potential PET-MAD (181 atoms): 3,180 s on 16 vCPUs (Intel Xeon).", "a search for a step's saddles with the learned potential PET-MAD, 2 runs (181 to 197 atoms): 4,737 to 8,109 s each on 16 vCPUs (AMD EPYC, Intel Xeon).", "a search for a fragment's poses among spectators with the learned potential PET-MAD (197 atoms): 1,583 s on 16 vCPUs (Intel Xeon).", "rev-vdW-DF2 search for a saddle and its ends in our DFT code, with the learned potential PET-MAD choosing the steps (197 atoms): 19,449 s on 16 vCPUs (Intel Xeon).", "r²SCAN+rVV10 single point on a slab in our DFT code, with a search for lower electronic states, 2 runs (144 to 197 atoms): 265 to 513 s each on 16 vCPUs (AMD EPYC, Intel Xeon).", "optB88-vdW single point on a slab in our DFT code, with a search for lower electronic states, 2 runs (144 to 197 atoms): 128 to 1,624 s each on 16 vCPUs (Intel Xeon).", "RPBE single point on a slab in our DFT code, with a search for lower electronic states, 2 runs (144 to 197 atoms): 58 to 699 s each on 16 vCPUs (Intel Xeon).", "rev-vdW-DF2 force constants of an adsorbate by finite differences in our DFT code, 9 runs (197 atoms): 2,693 to 8,152 s each on 16 vCPUs (Intel Xeon)."]}